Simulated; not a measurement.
{"fragment": "MoO2(acac)2", "formula": "MoC10H14O6", "abbreviations": {"acac": "acetylacetonate, C5H7O2"}, "face": "Mo(111)", "about": "Part of a network of reactions for the thermal atomic layer deposition of Mo on itself. The slab was cut from the crystal at rev-vdW-DF2's lattice (a = 3.149 Å), and is 9.7 Å thick, with its lowest 50% of atoms held. In rev-vdW-DF2 its surface energy is 8% above that of the lowest face that was tried, (110). In rev-vdW-DF2's tests of this slab with Cl, CO and an adatom, a finer k-mesh than the energies' moved an energy of adsorption by up to 0.03 eV (1.5%), a wider cell (where the site was the same) by 0.010 eV (0.6%), and more held layers by 0.06 eV (3.7%), where the percentages are of those energies' mean size.", "method": "Plane-wave PAW DFT. rev-vdW-DF2 made the structures and vibrations, from starts that learned potentials proposed, and r²SCAN+rVV10, optB88-vdW and RPBE are single points on those structures. optB88-vdW is close kin to rev-vdW-DF2, so their agreement shows little, and RPBE has no dispersion, so it binds large fragments too weakly. A star marks what is adsorbed. Each fragment is alone in its cell on a clean face, where a film that grows is crowded and rough. Energies are electronic, with no zero-point energy unless they say so. The slab is Mo108, with its lowest 54 atoms held, in a cell of 1.55 nm² by 30 Å, with a dipole correction. Its k-mesh is 2×2 shifted for structures and 2×2 shifted for energies, which are extrapolated from a Gaussian smearing of 0.2 eV. Each energy had a search for lower electronic states. rev-vdW-DF2's also tested for a magnet, and the other methods have spin only where it found one. Free molecules and solids were relaxed in rev-vdW-DF2 too, in cells and meshes of their own, and each method has one cutoff for them and the slab. Atoms count as bonded within 1.22 times the sum of their covalent radii plus 0.1 Å, and hollows of different stacking aren't told apart. Wavenumbers are with the slab held still, so by the reduced mass the stretch of a bond to one of its atoms is too low, by up to about half where that atom is much the lighter.", "search": "The learned potential PET-MAD relaxed 112 starts, which were made by bringing the free molecule down onto the face, and as that could put its centre on the slab, 72 more that were docked. It then tried 96 changes to the lowest. Another learned potential relaxed 144 more starts. DFT relaxed 4 of the proposed structures. Its state came from none of those searches' starts, but from a second search or a saddle's descent.", "known_errors": ["Against 9 binding energies of H, O and small molecules on Ru, Rh and Ir, derived from measurements, the mean absolute error was 0.33 eV (29% of the mean size) in rev-vdW-DF2, 0.49 (43%) in r²SCAN+rVV10, 0.33 (29%) in optB88-vdW and 0.29 (25%) in RPBE. In rev-vdW-DF2, all of them were too strong. RPBE's error is mostly that of NH₃ and two alkanes, which it binds too weakly or not at all. In rev-vdW-DF2, 7 differences between them of over 0.2 eV (0.61 on average) were 25% off, and 100% had the right sign. So rev-vdW-DF2 missed our pass mark (0.2 eV and 25%, with differences under 50% off and 85% right in sign). Trends between faces are barely tested. No measured case had a halogen, a precursor or a large ligand, or was on Mo or a compound.", "In all 26 whole reactions that were checked against tabulated enthalpies (of metal halides, carbonyls and RuO₄), all four methods put the way from the gaseous precursor to the film too far uphill, by a mean 1.6 to 1.9 eV a molecule (47% to 57% of the mean size). Their spread doesn't show this error, and how it's shared among the steps is unknown.", "A random 75 early fragments were searched again, about three times as hard and from another seed. In rev-vdW-DF2 that found a state over 0.1 eV lower (3% of a mean formation energy) in 6 of them, by at most 0.8 eV. The larger ones among them had had about 50 to 65 starts on PET-MAD, where later ones have 112."], "first_starts_that_became_something_else_on_PET-MAD": {"MoO2(acac)* + acac*": 3}, "adsorption_energy_eV": {"reaction": "MoO2(acac)2(g) → MoO2(acac)2*", "rev-vdW-DF2": -6.98, "r²SCAN+rVV10": -7.83, "optB88-vdW": -6.87, "RPBE": -3.45, "range": "4.38 eV, 70% of their mean size (0.96 eV without RPBE)", "signs": "agree"}, "formation_energy_eV": {"reaction": "Mo(solid) + 10 CH4(g) + 6 H2O(g) → MoO2(acac)2* + 19 H2(g)", "rev-vdW-DF2": 3.3, "r²SCAN+rVV10": 3.94, "optB88-vdW": 2.76, "RPBE": 8.81, "range": "6.05 eV, 129% of their mean size (1.18 eV without RPBE)", "signs": "agree"}, "desorption": {"about": "Whole, by detailed balance with an ideal gas, assuming that every collision sticks with no barrier, on 15 sites a nm². It may react sooner. The adsorbate's atoms vibrate harmonically on a rigid slab, with imaginary modes and those under 50 cm⁻¹ raised to that, which understates the entropy of what is loosely bound.", "°C": [200, 300, 400], "rev-vdW-DF2_zero_point_change_on_adsorbing_eV": -0.14, "free_energy_of_adsorption_at_10_Pa_eV": {"rev-vdW-DF2": [-5.29, -4.91, -4.53], "r²SCAN+rVV10": [-6.14, -5.76, -5.38], "optB88-vdW": [-5.19, -4.8, -4.42], "RPBE": [-1.76, -1.38, -1.0]}, "log10_rate_constant_per_s": {"rev-vdW-DF2": [-52.7, -39.5, -30.3], "r²SCAN+rVV10": [-61.8, -47.0, -36.7], "optB88-vdW": [-51.6, -38.6, -29.5], "RPBE": [-15.1, -8.5, -3.9], "range": [46.7, 38.5, 32.8], "range_without_RPBE": [10.2, 8.4, 7.2]}}, "in_rev-vdW-DF2": {"bonded": "Mo to 6 Mo; C to 1 Mo (×5); H to 1 Mo (×3); O to 2 Mo (×3); O to 1 Mo (×2)", "bonds_to_the_slab_Å": {"Mo1–Mo(s)": [2.77, 2.89, 2.95, 2.99, 3.17, 3.25], "C2–Mo(s)": [2.54], "H5–Mo(s)": [2.1], "C6–Mo(s)": [2.31], "O7–Mo(s)": [2.13, 2.15], "C10–Mo(s)": [2.38], "C11–Mo(s)": [2.62], "H13–Mo(s)": [2.15], "O15–Mo(s)": [2.14, 2.15], "C25–Mo(s)": [2.59], "H28–Mo(s)": [2.15], "O29–Mo(s)": [2.25, 2.37], "O30–Mo(s)": [1.87], "O31–Mo(s)": [1.89]}, "own_bonds_Å": {"C2–H5": 1.15, "C2–C6": 1.51, "C6–O7": 1.41, "C6–C8": 1.44, "C8–C10": 1.41, "C10–C11": 1.5, "C11–H13": 1.15, "Mo1–O15": 2.3, "C10–O15": 1.4, "C16–C20": 1.5, "Mo1–O21": 2.11, "C20–O21": 1.28, "C20–C22": 1.41, "C22–C24": 1.39, "C24–C25": 1.47, "C25–H28": 1.14, "Mo1–O29": 2.2, "C24–O29": 1.33, "Mo1–O30": 1.95, "Mo1–O31": 1.94}, "bader_charge_e": -2.9, "bader_charges_e": {"Mo1": 1.53, "C2": -0.04, "C6": 0.31, "O7": -1.1, "C8": -0.06, "C10": 0.32, "C11": -0.04, "O15": -1.14, "C16": 0.02, "C20": 0.77, "O21": -1.11, "C22": -0.02, "C24": 0.6, "C25": -0.07, "O29": -1.19, "O30": -0.98, "O31": -0.99}, "work_function_eV": {"clean": 4.27, "with_it": 3.46}, "d_band_centre_of_the_bonded_atoms_when_clean_eV": -0.15, "largest_move_of_a_slab_atom_Å": 0.23, "wavenumbers_cm-1": "36 72 83 87 103 111 129 141 157 163 175 188 191 208 209 214 218 231 236 242 244 254 267 297 304 357 372 410 425 433 441 455 462 474 519 532 538 548 587 616 622 630 648 750 773 808 832 902 919 938 958 970 1003 1003 1014 1026 1049 1057 1144 1154 1222 1244 1262 1274 1335 1341 1344 1348 1362 1370 1374 1395 1418 1449 1459 1462 1484 1507 1549 2390 2437 2457 2626 2945 2945 2952 3002 3022 3026 3032 3047 3069 3104", "poses_and_their_eV_above_it_on_the_structures_mesh": [["Mo to 6 Mo; C to 1 Mo (×5); H to 1 Mo (×3); O to 2 Mo (×3); O to 1 Mo (×2)", 0.0], ["Mo to 6 Mo; C to 1 Mo (×5); H to 1 Mo (×3); O to 2 Mo (×4); O to 1 Mo", 0.09], ["Mo to 7 Mo; O to 1 Mo (×3); O to 2 Mo (×2)", 0.65]], "structure_Å": "Mo1 0.00 0.00 1.41; C2 1.31 -6.00 2.47; H3 2.13 -6.14 3.18; H4 0.34 -6.05 3.01; H5 1.27 -6.95 1.83; C6 1.43 -4.70 1.71; O7 0.18 -4.20 1.29; C8 2.50 -3.81 2.04; H9 3.32 -4.26 2.59; C10 2.63 -2.42 1.82; C11 3.69 -1.60 2.51; H12 4.22 -2.17 3.27; H13 4.48 -1.16 1.81; H14 3.24 -0.69 2.94; O15 1.57 -1.68 1.31; C16 0.16 -1.46 5.60; H17 1.13 -1.98 5.51; H18 -0.49 -2.04 6.26; H19 0.36 -0.47 6.03; C20 -0.43 -1.29 4.22; O21 0.24 -0.53 3.44; C22 -1.63 -1.94 3.89; H23 -2.16 -2.46 4.68; C24 -2.23 -1.95 2.64; C25 -3.57 -2.51 2.41; H26 -4.24 -1.67 2.06; H27 -4.03 -2.93 3.31; H28 -3.50 -3.35 1.65; O29 -1.64 -1.46 1.54; O30 1.53 1.12 1.88; O31 -1.49 1.15 1.90; Mo(s) -0.10 0.18 -1.57; Mo(s) -2.31 -1.12 -0.58; Mo(s) 2.12 -1.09 -0.68; Mo(s) 2.10 1.52 0.14; Mo(s) -2.22 1.51 0.20; Mo(s) -0.04 -2.44 0.11; Mo(s) 2.19 -6.18 0.10; Mo(s) -0.13 -5.00 -0.68; Mo(s) 4.29 -2.47 0.11; Mo(s) -4.67 -2.48 0.06"}, "doubts": ["Some of these results are doubtful; see the notes after them."], "notes_on_the_results": {"doubts": ["In DFT 1 of its 4 starts didn't stay whole, and the lowest of those became MoO2(acac)* + acac*, so this minimum may be a high and short-lived one, whose energy is no guide to how strongly the face binds it."]}, "run_times": ["a search for a fragment's poses with the learned potential PET-MAD (139 atoms): 2,664 s on 16 vCPUs (Intel Xeon).", "relaxations with a learned potential, and not DFT (139 atoms): 56 s on one shared H100.", "rev-vdW-DF2 relaxation of a slab, 5 runs (108 to 139 atoms): 110 to 1,905 s each on 16 vCPUs (AMD EPYC, Intel Xeon).", "rev-vdW-DF2 single point on a slab, with a search for lower electronic states, 4 runs (108 to 139 atoms): 114 to 2,111 s each on 16 vCPUs (AMD EPYC, Intel Xeon).", "r²SCAN+rVV10 single point on a slab, with a search for lower electronic states, 2 runs (108 to 139 atoms): 337 to 738 s each on 16 vCPUs (AMD EPYC, Intel Xeon).", "optB88-vdW single point on a slab, with a search for lower electronic states, 2 runs (108 to 139 atoms): 102 to 138 s each on 16 vCPUs (AMD EPYC).", "RPBE single point on a slab, with a search for lower electronic states, 2 runs (108 to 139 atoms): 93 to 161 s each on 16 vCPUs (AMD EPYC, Intel Xeon).", "rev-vdW-DF2 force constants of an adsorbate by finite differences in the DFT code, 6 runs (139 atoms): 1,438 to 2,007 s each on 16 vCPUs (AMD EPYC)."]}